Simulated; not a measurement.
{"material": "amorphous SiO₂/largely crystalline HfO₂ with an oxide layer of Ho, at 3.6×10¹⁴ cations/cm²", "family": "thinner and thicker dipole layers between amorphous silica and largely crystalline hafnia", "design": {"dopant": "Ho", "codopant": null, "share": 50, "cations": 4}, "added_cations_1e14_per_cm2": {"Ho": 3.63}, "method": "Learned potentials made this structure. NEP89 quenched the two films, and PET-MAD relaxed them, and then, with every mass set to 25 u, melted the middle of the stack at 5000 K, held it at 3200 K for 4.5 ps, cooled it to 1400 K in 9 ps and then to 100 K, and relaxed it. r²SCAN in our DFT code at 500 eV (PAW, Γ point, dipole correction) then relaxed it for up to 12 steps, towards 0.12 eV/Å. Atoms tagged 0 stayed where the potentials put them, and those tagged 2 moved as one body. The undoped stacks' and crystalline oxides' values were calculated beforehand in our DFT code, with the same PAW files. A threshold shift is the vacuum step of a blank, which is the same stack with a layer of HfO₂, less this stack's. The learned potential is poor for open 4f shells, so it melted Y in place of Ho, and only the DFT relaxation tells the two apart. There Ho is trivalent, with its 4f electrons held in the core, so their levels are left out of the gap. The blank's layer has as many cations as this one. What HSE06 adds to the blank is taken from a blank with eight. No cell was tested for whether bonds still join the silica to the hafnia.", "check_against_measurements": "At this dose the method failed its check. With La, Al and Y, mean shifts from the blank were 0.165 V off, where predicting no shift gives 0.166, though the three came out in the measured order. From the stack with no layer, which wasn't the check's zero, they were 0.05 V off. The measured values were interpolated or scaled from other doses, and the other elements and quantities are unchecked at this one. No measured shift was compared for Ho.", "limits": "There is no silicon channel, gate metal or fixed charge, and the layer was put at the interface by hand. The potentials have no explicit long-range electrostatics. PET-MAD's energies favour large dipoles more than r²SCAN's do, so it probably exaggerates differences between layers. The slab's free faces can set its gap. The melt's height is fixed by an assumed volume for each oxide, which the added thickness mostly repeats.", "note": "This is one small glass. Its step scatters from glass to glass by 0.6 to 1.2 V, depending on the layer, so only the mean of many is a prediction. A state's shares are as our DFT code divides it among the atoms, and another division would give other shares.", "caution": "Some of these results are doubtful; see the notes after them.", "zero_of_the_shifts": "The blank only adds HfO₂ to HfO₂, which should shift nothing, yet its vacuum step lies 0.21 ± 0.05 V from that of the stack with no layer, for an unknown cause. So the zero of these shifts is unsure by about that much, and those from the blank were mostly more negative than the measured ones. This layer's mean shift is negative from the blank and positive from the stack with no layer, so the calculation doesn't show which way it moves a threshold.", "threshold_shift_of_all_cells_V": {"mean": -0.063, "standard_error": 0.062, "cells": 128, "mean_from_the_stack_with_no_layer": 0.15}, "r2SCAN": {"vacuum_step_hafnia_less_silica_eV": -1.555, "slab_gap_eV": 3.931, "highest_filled_state_shares": {"Si": 0.03, "O": 0.96, "Hf": 0.0, "Ho": 0.01}, "lowest_empty_state_shares": {"Si": 0.0, "O": 0.41, "Hf": 0.59, "Ho": 0.0}, "threshold_shift_V": 0.154, "largest_force_left_eV_per_angstrom": 0.086, "dopants": {"Ho": {"effective_coordination_number": 5.18, "oxygen_bond_angstrom": 2.235, "share_of_its_oxygens_on_Si": 0.56, "share_of_its_oxygens_on_Hf": 0.56}}, "Si_O_Si_bridges": 42, "oxygens_on_one_Si": 12, "O_O_bonds": 0}, "structure_from_the_learned_potentials": {"cell_angstrom": [10.5, 10.5, 28.0], "elements": "Si O O Si Si Si Si O O Si Si O Si O O O O O O Si O O Si O O O O Si O Si O Si O O O O O O Si O O O Si O Si O Si Si O Si O Si Si O O Si O O O O O O O Si O Si O O O O O O O O O Hf Hf Hf O O O Hf O Hf O Hf O Hf Hf Hf O O O Hf O O Hf Hf O O Hf Hf O O O Hf O O Hf O O Hf O O O O O Hf Hf O O Hf O O Hf O O Hf Hf O O O O O O O O O O O Hf O O O Ho O Ho O Ho O Ho O O O", "tags": "0001100000110101011101100110010111110111010011111000110111100100101010101212122222122221221121121121212111221112112121221122122221112112112111221111111111", "positions_angstrom": [[0.76, 0.581, 5.957], [4.452, 4.374, 8.123], [8.65, 3.185, 6.846], [3.085, 4.307, 12.25], [9.042, 5.8, 9.875], [4.683, 7.5, 6.656], [5.706, 1.906, 6.049], [0.191, 9.733, 6.663], [2.17, 0.05, 5.304], [8.631, 1.666, 6.257], [6.357, 6.619, 14.278], [5.642, 6.74, 12.792], [9.533, 9.768, 7.806], [7.64, 2.414, 12.612], [4.379, 6.017, 6.043], [8.788, 5.522, 11.456], [1.183, 1.844, 6.882], [4.444, 3.629, 17.07], [7.772, 5.835, 13.869], [7.374, 0.83, 12.693], [5.341, 3.475, 5.784], [5.207, 10.002, 9.664], [8.958, 6.361, 12.844], [3.704, 10.429, 7.559], [3.813, 7.754, 8.012], [3.379, 0.086, 11.944], [10.186, 6.977, 9.789], [9.352, 4.511, 7.449], [2.787, 3.875, 6.146], [0.694, 4.709, 13.848], [4.206, 8.718, 5.666], [9.204, 3.08, 15.552], [10.211, 9.696, 9.258], [9.948, 3.787, 14.315], [7.58, 3.085, 15.602], [10.478, 9.825, 13.874], [7.197, 1.58, 5.506], [7.258, 0.415, 14.271], [3.207, 4.361, 9.209], [8.731, 7.945, 12.793], [8.646, 0.603, 7.499], [3.554, 4.022, 10.747], [1.56, 3.396, 7.093], [2.054, 3.38, 8.638], [3.15, 7.379, 9.416], [3.173, 5.901, 12.603], [0.364, 8.444, 10.053], [4.159, 7.186, 12.285], [1.912, 8.362, 9.642], [7.62, 7.162, 7.805], [9.89, 1.242, 5.263], [4.726, 0.668, 8.589], [4.626, 0.41, 11.004], [3.534, 8.192, 13.37], [8.622, 8.436, 7.802], [9.6, 9.336, 12.656], [7.628, 6.536, 9.346], [4.199, 1.585, 9.859], [4.087, 3.556, 13.248], [9.582, 4.357, 9.046], [0.354, 4.46, 6.814], [0.306, 8.894, 11.599], [4.675, 0.869, 5.329], [4.265, 4.461, 6.498], [8.557, 10.411, 12.037], [3.661, 10.243, 5.934], [2.601, 5.866, 9.29], [8.454, 5.859, 7.221], [10.475, 6.08, 13.376], [5.608, 1.663, 7.666], [5.947, 0.605, 11.926], [6.298, 7.531, 6.918], [9.747, 1.607, 15.779], [6.589, 1.493, 22.734], [7.67, 8.462, 18.81], [5.151, 1.492, 21.209], [6.73, 1.006, 16.059], [10.407, 4.988, 21.204], [6.263, 10.241, 20.922], [9.034, 4.986, 22.673], [3.738, 6.748, 20.729], [10.401, 1.492, 21.206], [1.541, 3.939, 12.674], [5.149, 8.494, 21.214], [3.736, 10.245, 20.726], [7.736, 10.241, 22.306], [8.996, 3.232, 20.721], [3.516, 6.755, 18.687], [7.739, 6.74, 22.307], [7.74, 3.237, 22.304], [10.485, 10.033, 17.181], [10.121, 4.977, 19.105], [3.778, 8.497, 22.686], [0.9, 4.98, 17.487], [4.946, 5.203, 19.076], [8.989, 6.742, 20.722], [3.947, 10.262, 18.594], [8.87, 10.163, 18.465], [1.337, 8.492, 22.734], [5.587, 5.368, 15.072], [2.486, 6.742, 22.311], [8.739, 3.098, 18.66], [6.272, 3.24, 20.913], [10.124, 1.513, 18.971], [2.001, 8.602, 15.564], [3.354, 3.038, 18.628], [1.023, 3.24, 20.913], [6.595, 4.988, 22.734], [0.939, 1.245, 16.789], [5.268, 2.026, 15.098], [2.162, 6.535, 17.132], [2.488, 3.24, 22.308], [4.805, 1.56, 19.136], [2.372, 4.877, 18.92], [1.016, 6.742, 20.92], [4.989, 8.442, 19.037], [1.014, 10.243, 20.92], [8.739, 6.69, 18.589], [2.484, 10.243, 22.31], [9.03, 8.492, 22.677], [7.498, 4.664, 18.569], [6.326, 8.425, 17.185], [3.779, 1.492, 22.683], [3.745, 3.238, 20.725], [5.935, 5.094, 17.307], [6.264, 6.743, 20.923], [1.343, 4.989, 22.734], [10.4, 8.493, 21.206], [5.156, 4.989, 21.21], [10.148, 6.68, 17.098], [1.772, 3.162, 17.066], [10.158, 8.393, 19.056], [8.986, 10.243, 20.72], [4.697, 6.816, 17.034], [2.137, 1.081, 15.224], [6.59, 8.491, 22.737], [2.48, 1.111, 18.22], [5.187, 10.229, 16.97], [1.337, 1.495, 22.735], [7.678, 1.531, 18.015], [0.955, 8.28, 17.267], [1.761, 4.987, 15.063], [3.783, 4.991, 22.679], [9.03, 1.487, 22.679], [3.23, 6.873, 15.192], [4.148, 7.489, 10.707], [2.114, 9.924, 13.639], [7.761, 9.807, 16.751], [6.301, 3.508, 13.769], [9.66, 3.848, 16.933], [3.339, 2.892, 15.232], [6.196, 7.959, 15.112], [7.32, 6.614, 17.104], [2.506, 8.661, 18.509]]}, "structure_after_r2SCAN": {"cell_angstrom": [10.5, 10.5, 28.0], "elements": "Si O O Si Si Si Si O O Si Si O Si O O O O O O Si O O Si O O O O Si O Si O Si O O O O O O Si O O O Si O Si O Si Si O Si O Si Si O O Si O O O O O O O Si O Si O O O O O O O O O Hf Hf Hf O O O Hf O Hf O Hf O Hf Hf Hf O O O Hf O O Hf Hf O O Hf Hf O O O Hf O O Hf O O Hf O O O O O Hf Hf O O Hf O O Hf O O Hf Hf O O O O O O O O O O O Hf O O O Ho O Ho O Ho O Ho O O O", "tags": "0001100000110101011101100110010111110111010011111000110111100100101010101212122222122221221121121121212111221112112121221122122221112112112111221111111111", "positions_angstrom": [[0.76, 0.581, 5.957], [4.452, 4.374, 8.123], [8.65, 3.185, 6.846], [3.185, 4.119, 12.18], [9.062, 5.794, 9.842], [4.683, 7.5, 6.656], [5.706, 1.906, 6.049], [0.191, 9.733, 6.663], [2.17, 0.05, 5.304], [8.631, 1.666, 6.257], [6.478, 6.316, 14.147], [5.81, 6.478, 12.644], [9.533, 9.768, 7.806], [7.746, 2.17, 12.515], [4.379, 6.017, 6.043], [8.864, 5.442, 11.404], [1.183, 1.844, 6.882], [4.528, 3.281, 16.88], [7.92, 5.581, 13.826], [7.462, 0.591, 12.578], [5.341, 3.475, 5.784], [5.27, 9.944, 9.571], [9.077, 6.181, 12.827], [3.704, 10.429, 7.559], [3.813, 7.754, 8.012], [3.435, -0.188, 11.856], [10.206, 6.964, 9.725], [9.352, 4.511, 7.449], [2.787, 3.875, 6.146], [0.775, 4.423, 13.714], [4.206, 8.718, 5.666], [9.288, 2.774, 15.367], [10.24, 9.68, 9.252], [10.048, 3.453, 14.119], [7.66, 2.79, 15.453], [10.543, 9.692, 13.85], [7.197, 1.58, 5.506], [7.39, 0.126, 14.144], [3.209, 4.362, 9.184], [8.856, 7.761, 12.844], [8.646, 0.603, 7.499], [3.675, 3.995, 10.671], [1.56, 3.396, 7.093], [2.054, 3.38, 8.638], [3.163, 7.337, 9.405], [3.339, 5.687, 12.645], [0.402, 8.412, 10.015], [4.315, 6.978, 12.232], [1.954, 8.348, 9.63], [7.62, 7.162, 7.805], [9.89, 1.242, 5.263], [4.726, 0.668, 8.589], [4.675, 0.238, 10.956], [3.741, 7.969, 13.347], [8.622, 8.436, 7.802], [9.673, 9.17, 12.646], [7.639, 6.538, 9.347], [4.211, 1.492, 9.914], [4.138, 3.254, 13.132], [9.582, 4.357, 9.046], [0.354, 4.46, 6.814], [0.394, 8.756, 11.592], [4.675, 0.869, 5.329], [4.265, 4.461, 6.498], [8.623, 10.165, 11.909], [3.661, 10.243, 5.934], [2.566, 5.844, 9.268], [8.454, 5.859, 7.221], [10.589, 5.84, 13.336], [5.608, 1.663, 7.666], [5.992, 0.413, 11.887], [6.298, 7.531, 6.918], [9.828, 1.304, 15.638], [6.706, 1.11, 22.547], [7.797, 8.1, 18.641], [5.268, 1.109, 21.021], [6.833, 0.657, 15.926], [10.524, 4.604, 21.017], [6.381, 9.858, 20.734], [9.151, 4.603, 22.485], [3.855, 6.364, 20.542], [10.518, 1.108, 21.018], [1.62, 3.77, 12.478], [5.266, 8.11, 21.027], [3.853, 9.862, 20.539], [7.854, 9.857, 22.119], [9.113, 2.848, 20.534], [3.626, 6.383, 18.502], [7.856, 6.356, 22.12], [7.857, 2.853, 22.117], [10.597, 9.664, 17.007], [10.24, 4.592, 18.922], [3.895, 8.114, 22.499], [1.027, 4.609, 17.297], [5.065, 4.83, 18.891], [9.107, 6.358, 20.535], [4.048, 9.892, 18.412], [8.99, 9.799, 18.284], [1.454, 8.109, 22.546], [5.687, 5.05, 14.89], [2.604, 6.358, 22.124], [8.878, 2.744, 18.474], [6.39, 2.857, 20.726], [10.245, 1.142, 18.788], [2.051, 8.206, 15.35], [3.46, 2.663, 18.443], [1.14, 2.856, 20.726], [6.712, 4.605, 22.547], [1.031, 0.87, 16.593], [5.362, 1.688, 14.949], [2.272, 6.172, 16.96], [2.606, 2.856, 22.12], [4.912, 1.189, 18.946], [2.485, 4.5, 18.74], [1.133, 6.358, 20.733], [5.104, 8.07, 18.856], [1.131, 9.859, 20.733], [8.862, 6.32, 18.407], [2.602, 9.86, 22.123], [9.147, 8.108, 22.49], [7.602, 4.265, 18.382], [6.435, 8.069, 17.038], [3.897, 1.109, 22.496], [3.862, 2.855, 20.538], [6.048, 4.724, 17.132], [6.382, 6.359, 20.736], [1.46, 4.606, 22.546], [10.518, 8.109, 21.019], [5.273, 4.606, 21.023], [10.253, 6.311, 16.918], [1.871, 2.78, 16.89], [10.278, 8.009, 18.875], [9.103, 9.859, 20.532], [4.799, 6.449, 16.853], [2.251, 0.726, 15.043], [6.707, 8.108, 22.55], [2.596, 0.732, 18.013], [5.292, 9.866, 16.797], [1.454, 1.112, 22.548], [7.794, 1.179, 17.849], [1.054, 7.903, 17.074], [1.856, 4.624, 14.93], [3.9, 4.607, 22.492], [9.147, 1.103, 22.492], [3.342, 6.512, 15.031], [4.192, 7.341, 10.676], [2.179, 9.591, 13.506], [7.866, 9.46, 16.592], [6.34, 3.168, 13.664], [9.759, 3.548, 16.735], [3.428, 2.524, 15.084], [6.296, 7.642, 14.992], [7.416, 6.249, 16.961], [2.627, 8.297, 18.296]]}, "notes_on_the_results": {"known_limit": "Where our DFT code holds a lanthanide's 4f shell in the core, it uses pslibrary's PAW files with an added f projector. That projector was set by agreement with VASP, so a repeat in VASP isn't wholly independent. "}, "run_times": ["melt and quench of 2 cells with the learned potential PET-MAD, 64 runs (154 atoms): 1,901 to 5,498 s each on 4 vCPUs (AMD EPYC, Intel Xeon).", "r²SCAN relaxation in our DFT code, 128 runs (154 atoms): 103 to 530 s each on 16 vCPUs (AMD EPYC, Intel Xeon).", "HSE06 single point in our DFT code, 4 runs (154 atoms): 610 to 1,066 s each on 16 vCPUs (AMD EPYC, Intel Xeon)."]}